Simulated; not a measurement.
{"formula": "Sc6Ir5Pd", "space_group": "Cmmm", "property": "electric field gradients and quadrupole couplings", "method": {"name": "r²SCAN", "program": "dft", "known_error": "In our tests on 74 crystals, none a known magnet or with a U, 83 quadrupole couplings lay typically 10% from the measured ones, but small ones can be far off, and in four salts with nearly degenerate d orbitals Fe's Mössbauer splittings were mostly 1.6 to 3 times too large."}, "notes": ["Spin–orbit coupling is left out, which can move the gradients at and beside Ir. In our tests it moved some heavy elements' by next to nothing, and Bi's in Bi₂Se₃ by over half."], "caution": "Some of these results are doubtful; see the notes after them.", "structure": {"cell": {"a": 4.579, "b": 13.739, "c": 6.394}, "sites": [["Sc", "4k", 0, 0, 0.248], ["Sc", "8n", 0, 0.3321, 0.2498], ["Ir", "2b", 0.5, 0, 0], ["Ir", "4i", 0, 0.1665, 0], ["Ir", "4j", 0, 0.1661, 0.5], ["Pd", "2c", 0.5, 0, 0.5]], "relaxed_in": "r²SCAN", "starting_structure": "a calculated one from the Alexandria database"}, "values": {"sites": null}, "ground_state": {"method": "r²SCAN", "program": "dft", "energy_above_hull_meV_per_atom": 4, "magnetic_order": "ferromagnetic", "kind_of_order_is_decided_in_this_method": false}, "notes_on_the_results": {"notes": ["The run for the nuclei lost most of the crystal's weak moments, so its values aren't those of the magnetic state.", "The gradients are for atoms at rest. Vzz is the tensor's principal value of largest size, in 10²¹ V/m², and η its asymmetry. C_Q is the size of eQVzz/h, for ¹⁹¹Ir, which has spin 3/2 and Q = +816 mb (Stone, IAEA, INDC(NDS)-0833, 2021). A site's number counts its element's sites in the structure's order. None is given as a value, since a gradient at Ir didn't settle.", "The gradient at Ir1 didn't settle, since its Vzz of about +0.98 changes by 0.95 on a coarser mesh of k-points.", "At Ir2, Vzz = −4.31 along c and η = 0.06, so ¹⁹¹Ir has C_Q = 85.1 MHz and its NQR line at 42.6 MHz. A coarser mesh of k-points changes it by 21%.", "At Ir3, Vzz = −3.78 along c and η = 0.15, so ¹⁹¹Ir has C_Q = 74.6 MHz and its NQR line at 37.4 MHz. A coarser mesh of k-points changes it by 16%.", "By Löwdin's projections, Ir2's d orbitals hold 8.12 electrons, and dxy + dx²−y² − (dxz + dyz)/2 − dz² is +0.02, with z along the axis of Vzz; Ir3's d orbitals hold 8.15 electrons, and dxy + dx²−y² − (dxz + dyz)/2 − dz² is +0.06, with z along the axis of Vzz. These counts move charge from anions to cations, so they compare only between sites with like neighbours, and to about 0.03 electron. A positive imbalance makes Vzz more positive, but uneven p orbitals, which aren't counted, often outweigh it.", "Vzz at other sites: Sc1 −1.09 (with η = 0.88, so of unsure sign), Sc2 +0.71, Pd −0.41. Vzz at Pd is unsure, since it changes much with the k-points.", "At another element's site that isn't called unsure, a coarser mesh of k-points may change the gradient by up to a quarter, or by 0.04 × 10²¹ V/m² where it is small.", "The remaining notes are on the crystal's structure and ground state.", "The magnetic order is undecided, since a rougher run with opposed spins, which are slight within the atomic spheres, ended near or below parallel spins and wasn't followed up. DFT often gives a metal weak moments that the real one lacks, so this one's may not be real."]}, "run_times": {"this_property": ["r²SCAN single point with electric field gradients, 2 runs (12 atoms, spin-polarised, 800 eV cutoff): 85 s (432 k-points) and 3.2 min (960 k-points) on 16 vCPUs (AMD EPYC).", "r²SCAN single point (12 atoms, 432 k-points, spin-polarised): 49 s on 16 vCPUs (AMD EPYC).", "Together these used 88 vCPU-minutes."]}}